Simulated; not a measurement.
{"series": "recombinative desorption, as the site changes (reaction: Cl* + H* → HCl(g); crystal: Si₀.₂₅Ge₀.₇₅; face: (001)-2×1; cover of the other sites: none; strain: that of growth on Si)", "what_changes": "the site", "about": "These values are gathered from the members' own records, and the series may have further members that aren't given here. A pair of members is compared in the methods that have both. The methods disagree on it if two put it in opposite orders, each by more than any stated margin, and it's otherwise too close to tell if one is within that margin. Signs are counted likewise. A percentage is null where the mean size is within the margin. Agreement between methods doesn't show that they're right.", "quantities": [{"quantity": "the barrier from the lowest earlier minimum on the surface to the saddle, in eV", "methods_and_checks": ["Plane-wave PAW DFT on slabs in the DFT code, with no zero-point terms. A learned potential proposed the structures, r²SCAN+rVV10 converged them, and any other method is a single point on those. This sort of step missed our check against measurements. Against 6 measured barriers to the desorption of H₂ from Si, Ge and diamond, and of HCl and HBr from Ge, with zero-point terms added and the lowest of our mechanisms for each, r²SCAN+rVV10 was off by 0.33 eV on average (15% of their mean size), and too high in 4. On the same structures the error was 0.34 eV (15%) in HSE06-D3(BJ), 0.43 eV (19%) in rev-vdW-DF2, 0.49 eV (21%) in RPBE. Of 8 differences over 0.3 eV between those cases, r²SCAN+rVV10 had the right sign in 8, and was off by 0.63 eV (39%) on average. Most of the references rest on desorption peaks with an assumed prefactor, and are uncertain by about 15%. The largest misses, on diamond, are each for one mechanism. RPBE has no dispersion term, so can put a state that dispersion binds, as it does a large adsorbed molecule, far too high. The methods' agreement is therefore also counted without it."], "members": [{"member": "at neighbouring atoms of two dimers in one row (Si–Cl and Si–H)", "note": "Its own record lists a doubt. Its saddle is very loose, or another motion's.", "r²SCAN+rVV10": 2.32, "HSE06-D3(BJ)": 2.2, "rev-vdW-DF2": 2.09, "RPBE": 2.06}, {"member": "at the two atoms of one dimer (Si–Cl and Si–H)", "note": "Its own record lists a doubt. Its saddle is very loose, or another motion's.", "r²SCAN+rVV10": 2.52, "HSE06-D3(BJ)": 2.42, "rev-vdW-DF2": 2.25, "RPBE": 2.23}], "agreement": {"margin": 0.03, "all methods but RPBE": {"on_each_member's_sign": {"agree": 2, "disagree": 0}, "on_each_pair's_order": {"agree": 1, "disagree": 0}}, "all methods": {"on_each_member's_sign": {"agree": 2, "disagree": 0}, "on_each_pair's_order": {"agree": 1, "disagree": 0}}, "HSE06-D3(BJ) against r²SCAN+rVV10": {"on_each_member's_sign": {"agree": 2, "disagree": 0}, "on_each_pair's_order": {"agree": 1, "disagree": 0}, "mean_difference": -0.11, "mean_absolute_difference_as_percent_of_the_mean_size": 4.5, "mean_absolute_difference_in_changes_between_members_as_percent_of_their_mean_size": 10.0}, "rev-vdW-DF2 against r²SCAN+rVV10": {"on_each_member's_sign": {"agree": 2, "disagree": 0}, "on_each_pair's_order": {"agree": 1, "disagree": 0}, "mean_difference": -0.25, "mean_absolute_difference_as_percent_of_the_mean_size": 10.3, "mean_absolute_difference_in_changes_between_members_as_percent_of_their_mean_size": 20.0}, "RPBE against r²SCAN+rVV10": {"on_each_member's_sign": {"agree": 2, "disagree": 0}, "on_each_pair's_order": {"agree": 1, "disagree": 0}, "mean_difference": -0.275, "mean_absolute_difference_as_percent_of_the_mean_size": 11.4, "mean_absolute_difference_in_changes_between_members_as_percent_of_their_mean_size": 15.0}}}, {"quantity": "the largest rise on the whole way from the reactants to the products, any desorption included, in eV", "methods_and_checks": ["Plane-wave PAW DFT on slabs in the DFT code, with no zero-point terms. A learned potential proposed the structures, r²SCAN+rVV10 converged them, and any other method is a single point on those. This sort of step missed our check against measurements. Against 6 measured barriers to the desorption of H₂ from Si, Ge and diamond, and of HCl and HBr from Ge, with zero-point terms added and the lowest of our mechanisms for each, r²SCAN+rVV10 was off by 0.33 eV on average (15% of their mean size), and too high in 4. On the same structures the error was 0.34 eV (15%) in HSE06-D3(BJ), 0.43 eV (19%) in rev-vdW-DF2, 0.49 eV (21%) in RPBE. Of 8 differences over 0.3 eV between those cases, r²SCAN+rVV10 had the right sign in 8, and was off by 0.63 eV (39%) on average. Most of the references rest on desorption peaks with an assumed prefactor, and are uncertain by about 15%. The largest misses, on diamond, are each for one mechanism. RPBE has no dispersion term, so can put a state that dispersion binds, as it does a large adsorbed molecule, far too high. The methods' agreement is therefore also counted without it."], "members": [{"member": "at neighbouring atoms of two dimers in one row (Si–Cl and Si–H)", "note": "Its own record lists a doubt.", "r²SCAN+rVV10": 2.65, "HSE06-D3(BJ)": 2.55, "rev-vdW-DF2": 2.36, "RPBE": 2.06}, {"member": "at the two atoms of one dimer (Si–Cl and Si–H)", "note": "Its own record lists a doubt.", "r²SCAN+rVV10": 2.85, "HSE06-D3(BJ)": 2.78, "rev-vdW-DF2": 2.52, "RPBE": 2.23}], "agreement": {"margin": 0.03, "all methods but RPBE": {"on_each_member's_sign": {"agree": 2, "disagree": 0}, "on_each_pair's_order": {"agree": 1, "disagree": 0}}, "all methods": {"on_each_member's_sign": {"agree": 2, "disagree": 0}, "on_each_pair's_order": {"agree": 1, "disagree": 0}}, "HSE06-D3(BJ) against r²SCAN+rVV10": {"on_each_member's_sign": {"agree": 2, "disagree": 0}, "on_each_pair's_order": {"agree": 1, "disagree": 0}, "mean_difference": -0.085, "mean_absolute_difference_as_percent_of_the_mean_size": 3.1, "mean_absolute_difference_in_changes_between_members_as_percent_of_their_mean_size": 15.0}, "rev-vdW-DF2 against r²SCAN+rVV10": {"on_each_member's_sign": {"agree": 2, "disagree": 0}, "on_each_pair's_order": {"agree": 1, "disagree": 0}, "mean_difference": -0.31, "mean_absolute_difference_as_percent_of_the_mean_size": 11.3, "mean_absolute_difference_in_changes_between_members_as_percent_of_their_mean_size": 20.0}, "RPBE against r²SCAN+rVV10": {"on_each_member's_sign": {"agree": 2, "disagree": 0}, "on_each_pair's_order": {"agree": 1, "disagree": 0}, "mean_difference": -0.605, "mean_absolute_difference_as_percent_of_the_mean_size": 22.0, "mean_absolute_difference_in_changes_between_members_as_percent_of_their_mean_size": 15.0}}}, {"quantity": "the reaction energy, in eV", "methods_and_checks": ["Plane-wave PAW DFT on slabs in the DFT code, with no zero-point terms. A learned potential proposed the structures, r²SCAN+rVV10 converged them, and any other method is a single point on those. This sort of step missed our check against measurements. Against 6 measured barriers to the desorption of H₂ from Si, Ge and diamond, and of HCl and HBr from Ge, with zero-point terms added and the lowest of our mechanisms for each, r²SCAN+rVV10 was off by 0.33 eV on average (15% of their mean size), and too high in 4. On the same structures the error was 0.34 eV (15%) in HSE06-D3(BJ), 0.43 eV (19%) in rev-vdW-DF2, 0.49 eV (21%) in RPBE. Of 8 differences over 0.3 eV between those cases, r²SCAN+rVV10 had the right sign in 8, and was off by 0.63 eV (39%) on average. Most of the references rest on desorption peaks with an assumed prefactor, and are uncertain by about 15%. The largest misses, on diamond, are each for one mechanism. RPBE has no dispersion term, so can put a state that dispersion binds, as it does a large adsorbed molecule, far too high. The methods' agreement is therefore also counted without it."], "members": [{"member": "at neighbouring atoms of two dimers in one row (Si–Cl and Si–H)", "note": "Its own record lists a doubt.", "r²SCAN+rVV10": 2.65, "HSE06-D3(BJ)": 2.55, "rev-vdW-DF2": 2.36, "RPBE": 2.0}, {"member": "at the two atoms of one dimer (Si–Cl and Si–H)", "note": "Its own record lists a doubt.", "r²SCAN+rVV10": 2.85, "HSE06-D3(BJ)": 2.78, "rev-vdW-DF2": 2.52, "RPBE": 2.18}], "agreement": {"margin": 0.03, "all methods but RPBE": {"on_each_member's_sign": {"agree": 2, "disagree": 0}, "on_each_pair's_order": {"agree": 1, "disagree": 0}}, "all methods": {"on_each_member's_sign": {"agree": 2, "disagree": 0}, "on_each_pair's_order": {"agree": 1, "disagree": 0}}, "HSE06-D3(BJ) against r²SCAN+rVV10": {"on_each_member's_sign": {"agree": 2, "disagree": 0}, "on_each_pair's_order": {"agree": 1, "disagree": 0}, "mean_difference": -0.085, "mean_absolute_difference_as_percent_of_the_mean_size": 3.1, "mean_absolute_difference_in_changes_between_members_as_percent_of_their_mean_size": 15.0}, "rev-vdW-DF2 against r²SCAN+rVV10": {"on_each_member's_sign": {"agree": 2, "disagree": 0}, "on_each_pair's_order": {"agree": 1, "disagree": 0}, "mean_difference": -0.31, "mean_absolute_difference_as_percent_of_the_mean_size": 11.3, "mean_absolute_difference_in_changes_between_members_as_percent_of_their_mean_size": 20.0}, "RPBE against r²SCAN+rVV10": {"on_each_member's_sign": {"agree": 2, "disagree": 0}, "on_each_pair's_order": {"agree": 1, "disagree": 0}, "mean_difference": -0.66, "mean_absolute_difference_as_percent_of_the_mean_size": 24.0, "mean_absolute_difference_in_changes_between_members_as_percent_of_their_mean_size": 10.0}}}]}